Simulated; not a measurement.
{"series": "Permittivity and gap: rutile TiO₂ with 1 Hf for Ti in 8 formula units, as a (hkl) film at +2% biaxial strain", "what_changes": "the film's plane", "about": "These values are gathered from the members' own records, and the series may have further members that aren't given here. A pair of members is compared in the methods that have both. The methods disagree on it if two put it in opposite orders, each by more than any stated margin, and it's otherwise too close to tell if one is within that margin. Signs are counted likewise. A percentage is null where the mean size is within the margin. Agreement between methods doesn't show that they're right.", "quantities": [{"quantity": "1000 over the static permittivity normal to the film", "methods_and_checks": ["DFT in VASP at 0 K, in small ordered cells, from structures that the learned potential PET-MAD proposed. Each functional has its own relaxations. A ferroelectric cell's permittivity is that of one frozen domain. So a dopant or strain that makes it more polar can lower it here, and yet raise it at room temperature, by bringing the Curie point nearer. No such permittivity has a check against measurements. Of the checks against measurements that bear on such cells, r²SCAN+rVV10 passed 1 and missed 4, as the members' records say. It missed the check of changes with doping and alloying. A doped cell is one arrangement in one shape of cell, either of which can decide the sign of a change. Undoped rutile TiO₂ is much too soft here. Its permittivity in r²SCAN+rVV10 is about 270 along a and 440 along c, against a measured 90 and 167 at room temperature, and 115 and 251 at 4 K (Samara and Peercy). So it probably turns polar too readily with strain or dopants. In PBEsol even the stress-free crystal distorts, by its vibration at (½, ½, ¼), which the real one doesn't."], "members": [{"note": "By formal charges, its ions' shifts give a polarisation in µC/cm² of 5.8 in r²SCAN+rVV10, 7.2 in PBEsol and 3.4 in the LDA. Its own record lists a doubt.", "r²SCAN+rVV10": 5.3, "PBEsol": 4.6, "LDA": 4.8}, {"note": "By formal charges, its ions' shifts give a polarisation in µC/cm² of 0 in r²SCAN+rVV10, 10.5 in PBEsol and 2.3 in the LDA. Its own record lists a doubt.", "r²SCAN+rVV10": 9.2, "PBEsol": 10.4, "LDA": 11.3}]}, {"quantity": "1000 over the mean static permittivity", "methods_and_checks": ["DFT in VASP at 0 K, in small ordered cells, from structures that the learned potential PET-MAD proposed. Each functional has its own relaxations. A ferroelectric cell's permittivity is that of one frozen domain. So a dopant or strain that makes it more polar can lower it here, and yet raise it at room temperature, by bringing the Curie point nearer. No such permittivity has a check against measurements. Of the checks against measurements that bear on such cells, r²SCAN+rVV10 passed 1 and missed 4, as the members' records say. It missed the check of changes with doping and alloying. A doped cell is one arrangement in one shape of cell, either of which can decide the sign of a change. Undoped rutile TiO₂ is much too soft here. Its permittivity in r²SCAN+rVV10 is about 270 along a and 440 along c, against a measured 90 and 167 at room temperature, and 115 and 251 at 4 K (Samara and Peercy). So it probably turns polar too readily with strain or dopants. In PBEsol even the stress-free crystal distorts, by its vibration at (½, ½, ¼), which the real one doesn't."], "members": [{"note": "By formal charges, its ions' shifts give a polarisation in µC/cm² of 5.8 in r²SCAN+rVV10, 7.2 in PBEsol and 3.4 in the LDA. Its own record lists a doubt.", "r²SCAN+rVV10": 4.7, "PBEsol": 4.7, "LDA": 3.6}, {"note": "By formal charges, its ions' shifts give a polarisation in µC/cm² of 0 in r²SCAN+rVV10, 10.5 in PBEsol and 2.3 in the LDA. Its own record lists a doubt.", "r²SCAN+rVV10": 0.6, "PBEsol": 6.3, "LDA": 0.9}]}, {"quantity": "the permittivity between fields of ±1 MV/cm normal to the film", "methods_and_checks": ["DFT in VASP at 0 K, in small ordered cells, from structures that the learned potential PET-MAD proposed. Each functional has its own relaxations. Of the checks against measurements that bear on such cells, r²SCAN+rVV10 passed none and missed 1, as the members' records say. A doped cell is one arrangement in one shape of cell, either of which can decide the sign of a change."], "members": [{"note": "Its own record lists a doubt.", "r²SCAN+rVV10": 181.0, "PBEsol": 207.0, "LDA": 197.0}, {"note": "Its own record lists a doubt.", "r²SCAN+rVV10": 98.3, "PBEsol": 93.7, "LDA": 85.8}]}, {"quantity": "the gap, in eV", "methods_and_checks": ["DFT in VASP at 0 K, in small ordered cells, from structures that the learned potential PET-MAD proposed. Each functional has its own relaxations, but for the hybrids and any G₀W₀, which are on the r²SCAN+rVV10 structures. Of the checks against measurements that bear on such cells, HSE06 passed 1 and missed none, as the members' records say. A doped cell is one arrangement in one shape of cell, either of which can decide the sign of a change."], "members": [{"note": "Its own record lists a doubt.", "r²SCAN+rVV10": 2.43, "PBEsol": 2.11, "LDA": 2.02, "HSE06": 3.62, "dielectric-dependent hybrid": 3.37}, {"note": "Its own record lists a doubt.", "r²SCAN+rVV10": 2.39, "PBEsol": 2.09, "LDA": 1.99, "HSE06": 3.59, "dielectric-dependent hybrid": 3.34}]}]}